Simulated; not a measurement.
{"material": "amorphous SiO₂/largely crystalline HfO₂ with an oxide layer of 75% V and 25% Y", "family": "dipole layers between amorphous silica and largely crystalline hafnia", "design": {"dopant": "V", "codopant": "Y", "share": 25}, "added_cations_1e14_per_cm2": {"V": 5.44, "Y": 1.81}, "method": "Learned potentials made this structure. NEP89 quenched the two films, and PET-MAD relaxed them, and then, with every mass set to 25 u, melted the middle of the stack at 5000 K, held it at 3200 K for 4.5 ps, cooled it to 1400 K in 9 ps and then to 100 K, and relaxed it. r²SCAN at 500 eV (PAW, Γ point, dipole correction) then relaxed it for up to 12 steps, towards 0.12 eV/Å. Atoms tagged 0 stayed where the potentials put them, and those tagged 2 moved as one body. The undoped stacks' and crystalline oxides' values were calculated beforehand in the DFT code, with the same PAW files. A threshold shift is the vacuum step of a blank, which is the same stack with a layer of HfO₂, less this stack's.", "check_against_measurements": "This method missed its check: for six elements, differences between mean shifts were 0.32 V off, where 0.25 was allowed and predicting no change gives 0.44. That supports a large change's direction, and not its size. The other quantities are unchecked. No measured shift was compared for V. Measured with Y alone, in other stacks: −0.14 V for 0.1 nm of its oxide, and −0.22 V for 0.7 nm (Zheng et al., IEEE Transactions on Electron Devices, 2022).", "limits": "There is no silicon channel, gate metal or fixed charge, and the layer was put at the interface by hand. The potentials have no explicit long-range electrostatics. PET-MAD's energies favour large dipoles more than r²SCAN's do, so it probably exaggerates differences between layers. The slab's free faces can set its gap. The melt's height is fixed by an assumed volume for each oxide, which the added thickness mostly repeats.", "note": "This is one small glass. Its step scatters from glass to glass by 0.6 to 1.2 V, depending on the layer, so only the mean of many is a prediction. A state's shares are as the DFT code divides it among the atoms, and another division would give other shares.", "zero_of_the_shifts": "The blank only adds HfO₂ to HfO₂, which should shift nothing, yet its vacuum step lies 0.26 ± 0.05 V from that of the stack with no layer, for an unknown cause. So the zero of these shifts is unsure by about that much, and those from the blank were mostly more negative than the measured ones.", "threshold_shift_of_all_cells_V": {"mean": -0.318, "standard_error": 0.074, "cells": 126, "mean_from_the_stack_with_no_layer": -0.05}, "r2SCAN": {"vacuum_step_hafnia_less_silica_eV": -0.469, "slab_gap_eV": 1.454, "highest_filled_state_shares": {"Si": 0.0, "O": 0.94, "Hf": 0.06, "V": 0.0, "Y": 0.0}, "lowest_empty_state_shares": {"Si": 0.02, "O": 0.25, "Hf": 0.0, "V": 0.73, "Y": 0.0}, "threshold_shift_V": -0.492, "largest_force_left_eV_per_angstrom": 0.834, "dopants": {"V": {"effective_coordination_number": 3.89, "oxygen_bond_angstrom": 1.732, "share_of_its_oxygens_on_Si": 0.32, "share_of_its_oxygens_on_Hf": 0.52}, "Y": {"effective_coordination_number": 5.7, "oxygen_bond_angstrom": 2.264, "share_of_its_oxygens_on_Si": 0.5, "share_of_its_oxygens_on_Hf": 0.3}}, "Si_O_Si_bridges": 41, "oxygens_on_one_Si": 14, "O_O_bonds": 0}, "structure_from_the_learned_potentials": {"cell_angstrom": [10.5, 10.5, 30.0], "elements": "Si O Si O O Si Si O Si O O O O Si O Si O O O O Si O Si O O Si Si Si O O O O Si O O Si O O O Si O O O Si O Si O O O O O O O Si Si O O O O O O O Si Si Si O Si O O Si O O Hf Hf Hf Hf Hf O O O Hf Hf O Hf Hf O O O O O O Hf O O O O O O Hf Hf O Hf O O O O O O Hf O O O Hf O Hf O Hf Hf O O O O O Hf O Hf O O O O O Hf Hf O Hf Hf O O O O O O O O O O O V O O O O O O V V O O O O Y O V Y O O O V V O", "tags": "11110010100100000000010111100001010100101010001010110011000111111111001122212222211122112112121211111212111212122212112122121212122112212111212211111111111111111111111111", "positions_angstrom": [[7.12, 4.792, 9.175], [5.283, 2.922, 12.055], [2.043, 2.505, 13.84], [6.511, 2.195, 18.608], [0.617, 8.298, 5.846], [5.634, 7.336, 8.527], [5.628, 4.452, 11.678], [6.863, 6.361, 8.976], [10.178, 7.349, 11.26], [8.092, 10.269, 7.923], [0.619, 5.64, 5.982], [4.8, 7.889, 9.79], [3.835, 1.949, 5.356], [0.667, 4.243, 6.812], [4.625, 6.351, 7.701], [8.202, 0.136, 6.328], [4.425, 3.103, 7.597], [7.179, 9.641, 5.516], [0.771, 4.534, 8.41], [8.822, 2.155, 8.557], [4.677, 1.736, 8.436], [5.804, 4.352, 10.043], [8.435, 2.931, 7.19], [2.339, 8.901, 9.785], [7.028, 4.87, 12.365], [3.937, 6.861, 13.022], [4.222, 1.8, 11.558], [1.352, 7.004, 6.442], [7.817, 1.752, 6.205], [5.42, 7.312, 5.355], [9.778, 3.491, 6.49], [10.239, 8.515, 10.134], [3.579, 0.453, 5.999], [9.554, 4.66, 12.726], [2.006, 3.444, 6.379], [3.264, 7.642, 10.252], [9.753, 10.49, 5.848], [1.272, 7.04, 8.076], [1.172, 3.888, 13.576], [5.799, 8.831, 5.921], [7.393, 10.482, 13.631], [2.869, 7.014, 5.894], [2.966, 2.134, 12.553], [7.788, 0.97, 8.971], [6.238, 1.427, 8.76], [0.658, 9.84, 6.344], [8.4, 4.604, 10.171], [2.009, 0.063, 5.789], [0.325, 6.061, 10.473], [0.725, 9.852, 7.953], [8.217, 0.514, 10.444], [1.362, 2.414, 18.959], [3.978, 0.544, 7.577], [3.627, 3.347, 6.202], [5.582, 0.97, 16.041], [0.509, 0.431, 10.235], [5.976, 8.555, 7.514], [4.214, 4.76, 5.603], [7.401, 4.099, 7.713], [0.425, 7.589, 12.67], [9.751, 10.158, 12.41], [3.978, 1.858, 9.94], [8.431, 5.244, 11.679], [1.285, 5.87, 9.203], [9.678, 0.608, 11.171], [4.611, 5.564, 12.267], [0.865, 9.518, 9.509], [8.802, 2.393, 14.147], [4.566, 9.791, 5.438], [4.319, 6.324, 6.098], [9.768, 2.242, 11.594], [2.784, 6.136, 9.785], [6.926, 4.366, 23.114], [9.513, 2.613, 24.212], [4.263, 9.616, 24.205], [0.018, 9.202, 17.027], [9.515, 9.613, 24.21], [8.366, 0.867, 24.638], [5.516, 6.114, 22.629], [2.795, 6.115, 22.825], [1.679, 4.366, 23.116], [0.496, 6.262, 20.222], [3.843, 2.168, 20.401], [5.884, 2.735, 20.446], [9.512, 6.112, 24.212], [5.557, 4.369, 24.589], [7.31, 6.434, 18.909], [2.957, 9.838, 13.615], [0.306, 7.868, 24.578], [5.227, 2.524, 16.208], [6.951, 4.324, 21.06], [1.679, 7.866, 23.108], [6.785, 9.688, 19.0], [8.365, 4.366, 24.64], [10.464, 7.885, 18.639], [0.306, 4.362, 24.586], [0.569, 8.07, 15.449], [6.458, 0.837, 21.01], [8.308, 8.153, 19.202], [5.556, 9.616, 20.48], [1.727, 10.373, 16.21], [6.928, 7.861, 23.11], [2.167, 5.894, 18.847], [2.792, 2.618, 22.828], [9.146, 10.093, 19.894], [8.956, 2.234, 19.673], [9.517, 7.609, 20.789], [0.268, 2.608, 22.63], [0.133, 2.697, 20.491], [8.047, 6.112, 22.818], [1.646, 7.814, 20.972], [5.513, 2.624, 22.629], [6.929, 0.866, 23.11], [2.792, 9.617, 22.817], [3.168, 9.75, 17.529], [5.555, 0.868, 24.577], [8.23, 0.738, 18.454], [0.408, 9.332, 20.408], [8.366, 7.859, 24.638], [1.059, 4.414, 20.989], [8.041, 2.618, 22.824], [3.116, 7.87, 24.635], [3.12, 7.805, 17.188], [4.263, 2.618, 24.215], [4.522, 7.154, 19.483], [1.677, 0.866, 23.111], [1.348, 0.889, 20.92], [3.116, 0.864, 24.636], [3.77, 10.139, 19.629], [0.265, 9.617, 22.625], [5.556, 7.866, 24.581], [1.258, 1.815, 16.942], [5.885, 3.881, 17.469], [3.115, 4.369, 24.645], [4.264, 6.116, 24.214], [6.048, 6.036, 20.309], [5.515, 9.612, 22.622], [9.832, 5.819, 16.147], [0.006, 3.375, 16.64], [1.436, 9.937, 18.714], [0.272, 6.111, 22.631], [6.679, 7.945, 20.969], [0.306, 0.861, 24.584], [8.039, 9.613, 22.828], [5.161, 4.353, 19.356], [0.71, 1.543, 13.668], [8.58, 9.169, 17.45], [2.751, 1.228, 19.598], [9.998, 0.835, 17.407], [7.766, 4.23, 17.018], [5.112, 0.473, 14.55], [8.663, 6.844, 11.583], [4.997, 8.108, 13.473], [2.916, 6.422, 14.146], [3.58, 6.461, 18.166], [4.559, 9.839, 13.371], [3.125, 1.395, 17.89], [4.49, 5.399, 17.142], [4.752, 0.272, 11.873], [2.47, 2.425, 15.366], [0.802, 6.172, 14.376], [7.251, 0.893, 16.199], [10.041, 2.94, 13.116], [0.744, 9.572, 13.82], [3.164, 7.677, 11.843], [9.942, 5.005, 18.865], [9.565, 10.175, 15.148], [9.482, 4.624, 17.227], [8.291, 0.683, 14.719], [4.96, 10.321, 16.952]]}, "structure_after_r2SCAN": {"cell_angstrom": [10.5, 10.5, 30.0], "elements": "Si O Si O O Si Si O Si O O O O Si O Si O O O O Si O Si O O Si Si Si O O O O Si O O Si O O O Si O O O Si O Si O O O O O O O Si Si O O O O O O O Si Si Si O Si O O Si O O Hf Hf Hf Hf Hf O O O Hf Hf O Hf Hf O O O O O O Hf O O O O O O Hf Hf O Hf O O O O O O Hf O O O Hf O Hf O Hf Hf O O O O O Hf O Hf O O O O O Hf Hf O Hf Hf O O O O O O O O O O O V O O O O O O V V O O O O Y O V Y O O O V V O", "tags": "11110010100100000000010111100001010100101010001010110011000111111111001122212222211122112112121211111212111212122212112122121212122112212111212211111111111111111111111111", "positions_angstrom": [[7.138, 4.788, 9.18], [5.298, 2.796, 12.015], [2.112, 2.363, 13.822], [6.809, 1.786, 18.471], [0.617, 8.298, 5.846], [5.634, 7.336, 8.527], [5.654, 4.327, 11.657], [6.863, 6.361, 8.976], [10.146, 7.292, 11.234], [8.092, 10.269, 7.923], [0.619, 5.64, 5.982], [4.788, 7.883, 9.782], [3.835, 1.949, 5.356], [0.667, 4.243, 6.812], [4.625, 6.351, 7.701], [8.202, 0.136, 6.328], [4.425, 3.103, 7.597], [7.179, 9.641, 5.516], [0.771, 4.534, 8.41], [8.822, 2.155, 8.557], [4.677, 1.736, 8.436], [5.841, 4.286, 10.025], [8.435, 2.931, 7.19], [2.289, 8.811, 9.811], [7.05, 4.72, 12.37], [3.997, 6.734, 12.98], [4.224, 1.694, 11.503], [1.352, 7.004, 6.442], [7.817, 1.752, 6.205], [5.42, 7.312, 5.355], [9.778, 3.491, 6.49], [10.151, 8.458, 10.098], [3.579, 0.453, 5.999], [9.586, 4.564, 12.756], [2.006, 3.444, 6.379], [3.263, 7.581, 10.25], [9.753, 10.49, 5.848], [1.272, 7.04, 8.076], [1.234, 3.742, 13.591], [5.799, 8.831, 5.921], [7.345, 9.705, 13.504], [2.869, 7.014, 5.894], [2.956, 1.982, 12.476], [7.788, 0.97, 8.971], [6.238, 1.427, 8.76], [0.658, 9.84, 6.344], [8.418, 4.58, 10.17], [2.009, 0.063, 5.789], [0.352, 6.034, 10.468], [0.725, 9.852, 7.953], [8.234, 0.529, 10.452], [1.617, 1.982, 18.855], [3.978, 0.544, 7.577], [3.627, 3.347, 6.202], [5.843, 0.717, 15.772], [0.519, 0.294, 10.326], [5.976, 8.555, 7.514], [4.214, 4.76, 5.603], [7.401, 4.099, 7.713], [0.428, 7.602, 12.601], [9.661, 10.321, 12.561], [3.944, 1.852, 9.903], [8.454, 5.137, 11.716], [1.301, 5.853, 9.192], [9.684, 0.63, 11.193], [4.638, 5.446, 12.195], [0.826, 9.43, 9.499], [8.789, 2.045, 13.878], [4.566, 9.791, 5.438], [4.319, 6.324, 6.098], [9.95, 2.252, 11.508], [2.809, 6.082, 9.745], [7.22, 3.9, 22.999], [9.808, 2.146, 24.098], [4.557, 9.149, 24.09], [0.237, 8.866, 16.957], [9.81, 9.146, 24.095], [8.661, 0.4, 24.523], [5.811, 5.647, 22.514], [3.089, 5.649, 22.71], [1.974, 3.9, 23.001], [0.774, 5.81, 20.121], [4.118, 1.663, 20.251], [6.16, 2.269, 20.328], [9.807, 5.645, 24.097], [5.851, 3.902, 24.474], [7.55, 5.996, 18.795], [3.14, 9.727, 13.538], [0.601, 7.402, 24.464], [5.463, 2.235, 16.114], [7.236, 3.862, 20.946], [1.974, 7.4, 22.994], [7.007, 9.243, 18.878], [8.659, 3.9, 24.525], [10.74, 7.539, 18.532], [0.6, 3.895, 24.471], [0.816, 7.842, 15.333], [6.736, 0.367, 20.881], [8.549, 7.723, 19.107], [5.802, 9.148, 20.361], [1.919, 10.078, 16.046], [7.223, 7.394, 22.995], [2.41, 5.481, 18.729], [3.086, 2.152, 22.714], [9.41, 9.665, 19.804], [9.229, 1.807, 19.592], [9.794, 7.166, 20.662], [0.562, 2.142, 22.515], [0.411, 2.218, 20.41], [8.341, 5.645, 22.704], [1.92, 7.372, 20.85], [5.808, 2.158, 22.514], [7.224, 0.399, 22.996], [3.086, 9.15, 22.702], [3.45, 9.427, 17.29], [5.85, 0.401, 24.462], [8.481, 0.317, 18.384], [0.69, 8.887, 20.273], [8.66, 7.392, 24.523], [1.311, 3.955, 20.856], [8.336, 2.151, 22.709], [3.41, 7.403, 24.521], [3.412, 7.462, 17.144], [4.557, 2.151, 24.1], [4.779, 6.72, 19.446], [1.971, 0.399, 22.996], [1.645, 0.427, 20.803], [3.41, 0.398, 24.521], [4.074, 9.692, 19.391], [0.559, 9.15, 22.51], [5.851, 7.4, 24.466], [1.466, 1.486, 16.838], [6.155, 3.52, 17.393], [3.41, 3.903, 24.531], [4.559, 5.65, 24.1], [6.327, 5.578, 20.224], [5.81, 9.145, 22.507], [10.076, 5.524, 16.028], [0.187, 3.024, 16.539], [1.718, 9.59, 18.569], [0.566, 5.645, 22.517], [6.977, 7.501, 20.85], [0.6, 0.394, 24.469], [8.333, 9.147, 22.713], [5.414, 3.903, 19.288], [0.761, 1.414, 13.736], [8.805, 8.797, 17.374], [3.001, 0.756, 19.435], [10.22, 0.455, 17.293], [8.018, 3.904, 16.888], [5.297, 0.442, 14.247], [8.663, 6.746, 11.612], [5.086, 7.949, 13.375], [2.997, 6.267, 14.105], [3.836, 6.096, 18.102], [4.729, 9.701, 13.194], [3.381, 1.026, 17.738], [4.751, 5.041, 17.1], [4.774, 0.15, 11.686], [2.662, 2.212, 15.3], [0.874, 5.994, 14.233], [7.483, 0.594, 15.782], [10.066, 2.807, 13.125], [0.92, 9.444, 13.807], [3.176, 7.56, 11.836], [10.162, 4.694, 18.727], [9.596, 9.691, 15.036], [9.71, 4.311, 17.1], [8.413, 0.088, 14.267], [5.189, 9.998, 16.586]]}, "run_times": ["melt and quench of 2 cells with the learned potential PET-MAD, 64 runs (170 atoms): 2,615 to 6,395 s each on 4 vCPUs (AMD EPYC, Intel Xeon).", "r²SCAN relaxation, 128 runs (170 atoms): 99 to 728 s each on 16 vCPUs (AMD EPYC, Intel Xeon).", "HSE06 single point, 4 runs (170 atoms): 606 to 1,028 s each on 16 vCPUs (AMD EPYC, Intel Xeon)."]}